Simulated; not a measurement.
{"material": "amorphous Ga₂O₃ on GaN", "family": "amorphous insulators on GaN and silicon carbide", "design": {"channel": "GaN", "host": "Ga", "guest": null, "share": 0.1, "nitrogen": 0}, "what": "one periodic stack of amorphous Ga₂O₃ and GaN(0001), with two interfaces", "formula": "Ga172H18N120O87", "method": "Quenched from the melt with the learned potential PET-MAD, and partly relaxed in r²SCAN with the channel's inner planes held. The barriers use this stack's line-up, HSE06 edges for the channel, and dielectric-dependent PBE0 edges for the vibrating glass. The channel is two mirrored halves, whose backs are capped with hydrogen and face each other across a gap.", "check_against_measurements": {"summary": "Barriers for holes were compared with 18 photoemission values from three groups, mostly of simple oxides on GaN. A change of insulator within one group's values was 0.63 eV off, against 1.03 eV for predicting no change, but among the metal oxides alone it was hardly better than predicting no change. Barriers for electrons failed the same check (1.6 eV off, no better than no change), and oxynitrides, the interface's own dipole and the other properties are unchecked.", "properties": {"barrier for holes": {"bar": "missed, with an error in a change of 0.63 eV, where 0.5 was allowed and predicting no change gives 1.03", "least_change_taken_as_resolved": "0.65 eV"}}, "failed": {"barrier for electrons": "an error in a change of 1.63 eV, against a bar of 0.50 and 1.60 for predicting no change"}}, "caveats": ["The hybrid's gaps of these glasses can miss those of real films by about 2 eV either way. Silica's is 9.9 eV against a measured 8.9 (Afanas'ev and Stesmans, 2000), and MgO's barriers on GaN are 2.3 eV for holes and 0.1 for electrons, against a measured 1.2 and 2.8 (Supardan and colleagues, 2019)."], "caution": "Some of these results are doubtful; see the notes after them.", "against_photoemission": "In this design's mean, the insulator's conduction edge over the channel's valence edge is 0.14 eV below one group's measured value, and the barrier for holes is 0.17 eV below one group's measured value.", "quench_ps": 13.8, "barriers_ev": {"electrons": 0.039, "holes": 1.492}, "r2scan_gap_at_one_k_point_ev": 2.379, "largest_force_left_ev_angstrom": 0.071, "structure_from_learned_potential": {"lattice_angstrom": [[9.567, 5.524, 0.0], [-9.567, 5.524, 0.0], [0.0, 0.0, 48.057]], "sites_fractional": [["Ga", 0.0015, 0.4969, 0.5837], ["Ga", 0.1672, 0.833, 0.5832], ["Ga", 0.9987, 0.9968, 0.5832], ["Ga", 0.1646, 0.3297, 0.5829], ["Ga", 0.3314, 0.6642, 0.5825], ["Ga", 0.3325, 0.1677, 0.5827], ["Ga", 0.4974, 0.498, 0.5837], ["Ga", 0.6637, 0.8323, 0.5841], ["Ga", 0.4968, 0.9976, 0.5834], ["Ga", 0.6671, 0.3246, 0.5838], ["Ga", 0.8219, 0.6501, 0.5869], ["Ga", 0.832, 0.1611, 0.5835], ["N", 0.165, 0.665, 0.5702], ["N", 0.3328, 0.0015, 0.5695], ["N", 0.166, 0.1656, 0.5691], ["N", 0.3313, 0.497, 0.57], ["N", 0.4975, 0.831, 0.5699], ["N", 0.5037, 0.3338, 0.571], ["N", 0.6655, 0.6646, 0.5717], ["N", 0.831, 0.994, 0.5699], ["N", 0.6657, 0.1595, 0.5697], ["N", 0.8326, 0.494, 0.5709], ["N", 0.9915, 0.8217, 0.5723], ["N", 0.9981, 0.3293, 0.5703], ["Ga", 0.1663, 0.6665, 0.5297], ["Ga", 0.3336, 0.0005, 0.5295], ["Ga", 0.1666, 0.1666, 0.5293], ["Ga", 0.3331, 0.4995, 0.5296], ["Ga", 0.5, 0.8335, 0.5297], ["Ga", 0.5008, 0.3334, 0.5301], ["Ga", 0.6673, 0.6669, 0.5305], ["Ga", 0.833, 0.9992, 0.5298], ["Ga", 0.6666, 0.1656, 0.5296], ["Ga", 0.8333, 0.4997, 0.5303], ["Ga", 0.9982, 0.831, 0.5308], ["Ga", 0.9996, 0.3327, 0.5298], ["N", 0.0, 0.5, 0.5165], ["N", 0.1667, 0.8333, 0.5165], ["N", 0.0, 0.0, 0.5165], ["N", 0.1667, 0.3333, 0.5165], ["N", 0.3333, 0.6667, 0.5165], ["N", 0.3333, 0.1667, 0.5165], ["N", 0.5, 0.5, 0.5165], ["N", 0.6667, 0.8333, 0.5165], ["N", 0.5, 0.0, 0.5165], ["N", 0.6667, 0.3333, 0.5165], ["N", 0.8333, 0.6667, 0.5165], ["N", 0.8333, 0.1667, 0.5165], ["Ga", 0.0, 0.5, 0.4757], ["Ga", 0.1667, 0.8333, 0.4757], ["Ga", 0.0, 0.0, 0.4757], ["Ga", 0.1667, 0.3333, 0.4757], ["Ga", 0.3333, 0.6667, 0.4757], ["Ga", 0.3333, 0.1667, 0.4757], ["Ga", 0.5, 0.5, 0.4757], ["Ga", 0.6667, 0.8333, 0.4757], ["Ga", 0.5, 0.0, 0.4757], ["Ga", 0.6667, 0.3333, 0.4757], ["Ga", 0.8333, 0.6667, 0.4757], ["Ga", 0.8333, 0.1667, 0.4757], ["N", 0.1667, 0.6667, 0.4624], ["N", 0.3333, 1.0, 0.4624], ["N", 0.1667, 0.1667, 0.4624], ["N", 0.3333, 0.5, 0.4624], ["N", 0.5, 0.8333, 0.4624], ["N", 0.5, 0.3333, 0.4624], ["N", 0.6667, 0.6667, 0.4624], ["N", 0.8333, 1.0, 0.4624], ["N", 0.6667, 0.1667, 0.4624], ["N", 0.8333, 0.5, 0.4624], ["N", 0.0, 0.8333, 0.4624], ["N", 1.0, 0.3333, 0.4624], ["Ga", 0.1667, 0.6667, 0.4217], ["Ga", 0.3333, 1.0, 0.4217], ["Ga", 0.1667, 0.1667, 0.4217], ["Ga", 0.3333, 0.5, 0.4217], ["Ga", 0.5, 0.8333, 0.4217], ["Ga", 0.5, 0.3333, 0.4217], ["Ga", 0.6667, 0.6667, 0.4217], ["Ga", 0.8333, 1.0, 0.4217], ["Ga", 0.6667, 0.1667, 0.4217], ["Ga", 0.8333, 0.5, 0.4217], ["Ga", 0.0, 0.8333, 0.4217], ["Ga", 1.0, 0.3333, 0.4217], ["N", 0.0, 0.5, 0.4084], ["N", 0.1667, 0.8333, 0.4084], ["N", 0.0, 0.0, 0.4084], ["N", 0.1667, 0.3333, 0.4084], ["N", 0.3333, 0.6667, 0.4084], ["N", 0.3333, 0.1667, 0.4084], ["N", 0.5, 0.5, 0.4084], ["N", 0.6667, 0.8333, 0.4084], ["N", 0.5, 0.0, 0.4084], ["N", 0.6667, 0.3333, 0.4084], ["N", 0.8333, 0.6667, 0.4084], ["N", 0.8333, 0.1667, 0.4084], ["Ga", 0.0, 0.5, 0.3677], ["Ga", 0.1667, 0.8333, 0.3677], ["Ga", 0.0, 0.0, 0.3677], ["Ga", 0.1667, 0.3333, 0.3677], ["Ga", 0.3333, 0.6667, 0.3677], ["Ga", 0.3333, 0.1667, 0.3677], ["Ga", 0.5, 0.5, 0.3677], ["Ga", 0.6667, 0.8333, 0.3677], ["Ga", 0.5, 0.0, 0.3677], ["Ga", 0.6667, 0.3333, 0.3677], ["Ga", 0.8333, 0.6667, 0.3677], ["Ga", 0.8333, 0.1667, 0.3677], ["N", 0.1667, 0.6667, 0.3543], ["N", 0.3333, 1.0, 0.3543], ["N", 0.1667, 0.1667, 0.3543], ["N", 0.3333, 0.5, 0.3543], ["N", 0.5, 0.8333, 0.3543], ["N", 0.5, 0.3333, 0.3543], ["N", 0.6667, 0.6667, 0.3543], ["N", 0.8333, 1.0, 0.3543], ["N", 0.6667, 0.1667, 0.3543], ["N", 0.8333, 0.5, 0.3543], ["N", 0.0, 0.8333, 0.3543], ["N", 1.0, 0.3333, 0.3543], ["H", 0.3333, 1.0, 0.3331], ["H", 0.1667, 0.1667, 0.3331], ["H", 0.3333, 0.5, 0.3331], ["H", 0.5, 0.8333, 0.3331], ["H", 0.6667, 0.6667, 0.3331], ["H", 0.6667, 0.1667, 0.3331], ["H", 0.8333, 0.5, 0.3331], ["H", 0.0, 0.8333, 0.3331], ["H", 1.0, 0.3333, 0.3331], ["Ga", 0.0006, 0.4983, 0.0009], ["Ga", 0.1674, 0.8357, 0.0017], ["Ga", 0.9957, 0.9942, 0.0017], ["Ga", 0.166, 0.3281, 0.9976], ["Ga", 0.3335, 0.6634, 0.9993], ["Ga", 0.3383, 0.1685, 0.0004], ["Ga", 0.505, 0.505, 0.9997], ["Ga", 0.6643, 0.8357, 0.0001], ["Ga", 0.4991, 0.0003, 0.9996], ["Ga", 0.6678, 0.336, 0.9983], ["Ga", 0.8373, 0.6628, 0.0005], ["Ga", 0.8351, 0.1666, 0.0011], ["N", 0.1685, 0.6669, 0.0126], ["N", 0.3355, 0.002, 0.0142], ["N", 0.1665, 0.1644, 0.0121], ["N", 0.3314, 0.495, 0.0121], ["N", 0.4963, 0.8318, 0.0135], ["N", 0.5034, 0.3377, 0.0133], ["N", 0.6719, 0.6714, 0.0128], ["N", 0.8315, 0.9994, 0.0144], ["N", 0.6669, 0.1679, 0.0121], ["N", 0.8337, 0.4957, 0.0143], ["N", 0.9996, 0.8309, 0.0149], ["N", 0.0049, 0.3323, 0.0134], ["Ga", 0.1672, 0.6668, 0.0537], ["Ga", 0.334, 0.0006, 0.0543], ["Ga", 0.1669, 0.167, 0.0535], ["Ga", 0.3328, 0.499, 0.0533], ["Ga", 0.4995, 0.8334, 0.0538], ["Ga", 0.5011, 0.3343, 0.0537], ["Ga", 0.6678, 0.6678, 0.0536], ["Ga", 0.8327, 0.9996, 0.0544], ["Ga", 0.6665, 0.1672, 0.0534], ["Ga", 0.833, 0.4992, 0.0542], ["Ga", 0.9998, 0.8328, 0.0547], ["Ga", 0.0013, 0.3332, 0.0539], ["N", 0.0, 0.5, 0.0674], ["N", 0.1667, 0.8333, 0.0674], ["N", 0.0, 0.0, 0.0674], ["N", 0.1667, 0.3333, 0.0674], ["N", 0.3333, 0.6667, 0.0674], ["N", 0.3333, 0.1667, 0.0674], ["N", 0.5, 0.5, 0.0674], ["N", 0.6667, 0.8333, 0.0674], ["N", 0.5, 0.0, 0.0674], ["N", 0.6667, 0.3333, 0.0674], ["N", 0.8333, 0.6667, 0.0674], ["N", 0.8333, 0.1667, 0.0674], ["Ga", 0.0, 0.5, 0.1081], ["Ga", 0.1667, 0.8333, 0.1081], ["Ga", 0.0, 0.0, 0.1081], ["Ga", 0.1667, 0.3333, 0.1081], ["Ga", 0.3333, 0.6667, 0.1081], ["Ga", 0.3333, 0.1667, 0.1081], ["Ga", 0.5, 0.5, 0.1081], ["Ga", 0.6667, 0.8333, 0.1081], ["Ga", 0.5, 0.0, 0.1081], ["Ga", 0.6667, 0.3333, 0.1081], ["Ga", 0.8333, 0.6667, 0.1081], ["Ga", 0.8333, 0.1667, 0.1081], ["N", 0.1667, 0.6667, 0.1214], ["N", 0.3333, 1.0, 0.1214], ["N", 0.1667, 0.1667, 0.1214], ["N", 0.3333, 0.5, 0.1214], ["N", 0.5, 0.8333, 0.1214], ["N", 0.5, 0.3333, 0.1214], ["N", 0.6667, 0.6667, 0.1214], ["N", 0.8333, 1.0, 0.1214], ["N", 0.6667, 0.1667, 0.1214], ["N", 0.8333, 0.5, 0.1214], ["N", 0.0, 0.8333, 0.1214], ["N", 1.0, 0.3333, 0.1214], ["Ga", 0.1667, 0.6667, 0.1621], ["Ga", 0.3333, 1.0, 0.1621], ["Ga", 0.1667, 0.1667, 0.1621], ["Ga", 0.3333, 0.5, 0.1621], ["Ga", 0.5, 0.8333, 0.1621], ["Ga", 0.5, 0.3333, 0.1621], ["Ga", 0.6667, 0.6667, 0.1621], ["Ga", 0.8333, 1.0, 0.1621], ["Ga", 0.6667, 0.1667, 0.1621], ["Ga", 0.8333, 0.5, 0.1621], ["Ga", 0.0, 0.8333, 0.1621], ["Ga", 1.0, 0.3333, 0.1621], ["N", 0.0, 0.5, 0.1754], ["N", 0.1667, 0.8333, 0.1754], ["N", 0.0, 0.0, 0.1754], ["N", 0.1667, 0.3333, 0.1754], ["N", 0.3333, 0.6667, 0.1754], ["N", 0.3333, 0.1667, 0.1754], ["N", 0.5, 0.5, 0.1754], ["N", 0.6667, 0.8333, 0.1754], ["N", 0.5, 0.0, 0.1754], ["N", 0.6667, 0.3333, 0.1754], ["N", 0.8333, 0.6667, 0.1754], ["N", 0.8333, 0.1667, 0.1754], ["Ga", 0.0, 0.5, 0.2162], ["Ga", 0.1667, 0.8333, 0.2162], ["Ga", 0.0, 0.0, 0.2162], ["Ga", 0.1667, 0.3333, 0.2162], ["Ga", 0.3333, 0.6667, 0.2162], ["Ga", 0.3333, 0.1667, 0.2162], ["Ga", 0.5, 0.5, 0.2162], ["Ga", 0.6667, 0.8333, 0.2162], ["Ga", 0.5, 0.0, 0.2162], ["Ga", 0.6667, 0.3333, 0.2162], ["Ga", 0.8333, 0.6667, 0.2162], ["Ga", 0.8333, 0.1667, 0.2162], ["N", 0.1667, 0.6667, 0.2295], ["N", 0.3333, 1.0, 0.2295], ["N", 0.1667, 0.1667, 0.2295], ["N", 0.3333, 0.5, 0.2295], ["N", 0.5, 0.8333, 0.2295], ["N", 0.5, 0.3333, 0.2295], ["N", 0.6667, 0.6667, 0.2295], ["N", 0.8333, 1.0, 0.2295], ["N", 0.6667, 0.1667, 0.2295], ["N", 0.8333, 0.5, 0.2295], ["N", 0.0, 0.8333, 0.2295], ["N", 1.0, 0.3333, 0.2295], ["H", 0.3333, 1.0, 0.2507], ["H", 0.1667, 0.1667, 0.2507], ["H", 0.3333, 0.5, 0.2507], ["H", 0.5, 0.8333, 0.2507], ["H", 0.6667, 0.6667, 0.2507], ["H", 0.6667, 0.1667, 0.2507], ["H", 0.8333, 0.5, 0.2507], ["H", 0.0, 0.8333, 0.2507], ["H", 1.0, 0.3333, 0.2507], ["Ga", 0.5796, 0.4334, 0.939], ["O", 0.2817, 0.5828, 0.903], ["O", 0.158, 0.3122, 0.9554], ["O", 0.3315, 0.1847, 0.6211], ["Ga", 0.9322, 0.3119, 0.6991], ["Ga", 0.3923, 0.9032, 0.7525], ["O", 0.2635, 0.7792, 0.8054], ["O", 0.0901, 0.4621, 0.7167], ["Ga", 0.6938, 0.7321, 0.7002], ["O", 0.8819, 0.6527, 0.964], ["Ga", 0.1746, 0.6092, 0.7844], ["O", 0.973, 0.1682, 0.8105], ["Ga", 0.6464, 0.8395, 0.832], ["O", 0.8331, 0.0169, 0.7659], ["O", 0.1562, 0.159, 0.6632], ["O", 0.952, 0.3017, 0.8548], ["O", 0.4774, 0.6902, 0.8464], ["O", 0.6375, 0.857, 0.7136], ["O", 0.4629, 0.8059, 0.6644], ["O", 0.9561, 0.9566, 0.9643], ["Ga", 0.5544, 0.1506, 0.6477], ["Ga", 0.8256, 0.9938, 0.9469], ["Ga", 0.541, 0.9266, 0.6934], ["Ga", 0.6148, 0.0374, 0.86], ["Ga", 0.124, 0.3309, 0.7419], ["O", 0.9508, 0.2004, 0.7264], ["O", 0.7666, 0.5644, 0.6242], ["O", 0.3282, 0.8485, 0.9219], ["O", 0.1946, 0.7103, 0.8621], ["O", 0.7515, 0.2386, 0.7166], ["O", 0.5286, 0.5384, 0.9617], ["O", 0.6811, 0.3696, 0.9603], ["O", 0.5582, 0.565, 0.7165], ["O", 0.0545, 0.8743, 0.6634], ["O", 0.8916, 0.5316, 0.6743], ["Ga", 0.9854, 0.334, 0.8014], ["O", 0.4548, 0.8836, 0.8737], ["O", 0.8867, 0.5207, 0.8669], ["Ga", 0.193, 0.6937, 0.9024], ["O", 0.8748, 0.0512, 0.9117], ["Ga", 0.6666, 0.8698, 0.7526], ["O", 0.4434, 0.2094, 0.7194], ["O", 0.8446, 0.1378, 0.6211], ["O", 0.0209, 0.6591, 0.9156], ["O", 0.4049, 0.9382, 0.7135], ["O", 0.6422, 0.326, 0.6694], ["Ga", 0.8671, 0.6466, 0.8927], ["O", 0.0869, 0.7457, 0.7122], ["O", 0.7215, 0.4568, 0.7344], ["O", 0.8815, 0.8342, 0.7089], ["O", 0.2557, 0.9444, 0.7622], ["Ga", 0.8441, 0.3377, 0.8788], ["O", 0.6633, 0.2043, 0.8726], ["O", 0.3172, 0.5129, 0.6646], ["O", 0.861, 0.1642, 0.963], ["O", 0.9035, 0.3639, 0.916], ["O", 0.295, 0.7048, 0.7519], ["Ga", 0.4011, 0.5585, 0.9345], ["O", 0.5867, 0.9833, 0.7573], ["O", 0.0018, 0.4917, 0.6222], ["Ga", 0.5995, 0.5134, 0.7528], ["O", 0.1473, 0.1806, 0.7597], ["Ga", 0.4737, 0.8372, 0.9433], ["O", 0.492, 0.9943, 0.6218], ["O", 0.5378, 0.7387, 0.9175], ["O", 0.0049, 0.3293, 0.6642], ["Ga", 0.4794, 0.6693, 0.6433], ["O", 0.3614, 0.0348, 0.663], ["Ga", 0.9917, 0.3198, 0.9436], ["Ga", 0.3155, 0.9935, 0.9418], ["Ga", 0.6117, 0.4977, 0.6494], ["O", 0.445, 0.3722, 0.6692], ["Ga", 0.3952, 0.4661, 0.695], ["O", 0.3563, 0.6613, 0.961], ["O", 0.0489, 0.5105, 0.8147], ["O", 0.6397, 0.8274, 0.6226], ["Ga", 0.0285, 0.6147, 0.8418], ["Ga", 0.6374, 0.3151, 0.7082], ["O", 0.1644, 0.3364, 0.6222], ["Ga", 0.8349, 0.4657, 0.7648], ["Ga", 0.0381, 0.7075, 0.6738], ["O", 0.472, 0.9904, 0.9613], ["O", 0.2016, 0.8662, 0.6205], ["O", 0.8352, 0.3009, 0.7759], ["O", 0.4529, 0.3681, 0.7683], ["Ga", 0.0081, 0.9891, 0.6841], ["O", 0.1377, 0.4243, 0.7754], ["O", 0.1541, 0.0222, 0.7125], ["Ga", 0.2579, 0.2219, 0.9369], ["Ga", 0.9657, 0.8797, 0.8369], ["Ga", 0.8078, 0.7277, 0.7864], ["O", 0.1835, 0.6835, 0.6626], ["O", 0.6534, 0.8803, 0.9629], ["Ga", 0.1432, 0.871, 0.7932], ["Ga", 0.9981, 0.825, 0.9468], ["Ga", 0.3263, 0.0453, 0.7002], ["O", 0.8757, 0.0232, 0.6671], ["O", 0.0304, 0.0252, 0.62], ["Ga", 0.7216, 0.9896, 0.644], ["O", 0.0192, 0.0367, 0.8614], ["Ga", 0.3327, 0.8323, 0.6411], ["Ga", 0.8685, 0.4974, 0.9403], ["O", 0.3651, 0.184, 0.9624], ["O", 0.8906, 0.8023, 0.9169], ["Ga", 0.7894, 0.1549, 0.7496], ["O", 0.3265, 0.6655, 0.621], ["O", 0.7314, 0.5024, 0.9148], ["O", 0.6292, 0.663, 0.6651], ["O", 0.2074, 0.0525, 0.9209], ["Ga", 0.8317, 0.4433, 0.6407], ["O", 0.6586, 0.7082, 0.764], ["O", 0.4779, 0.5007, 0.6223], ["O", 0.9757, 0.845, 0.7676], ["O", 0.0968, 0.0007, 0.8091], ["O", 0.6504, 0.0725, 0.6685], ["Ga", 0.4481, 0.7139, 0.8841], ["Ga", 0.1824, 0.0134, 0.6381], ["O", 0.007, 0.746, 0.8204], ["Ga", 0.3669, 0.802, 0.8382], ["O", 0.023, 0.602, 0.7624], ["Ga", 0.0353, 0.857, 0.7317], ["Ga", 0.01, 0.0631, 0.7835], ["O", 0.7944, 0.8314, 0.8152], ["Ga", 0.9369, 0.1359, 0.849], ["O", 0.1639, 0.8703, 0.9643], ["O", 0.7543, 0.9823, 0.858], ["O", 0.7446, 0.5428, 0.784], ["Ga", 0.3077, 0.3214, 0.6421], ["Ga", 0.9022, 0.93, 0.8911], ["Ga", 0.3267, 0.2456, 0.7447], ["Ga", 0.0087, 0.172, 0.6422], ["O", 0.6846, 0.2895, 0.6211], ["O", 0.4011, 0.3906, 0.9212], ["O", 0.8562, 0.7689, 0.8668], ["O", 0.5518, 0.9397, 0.8235], ["O", 0.2747, 0.3518, 0.721], ["Ga", 0.149, 0.5068, 0.6485], ["O", 0.9963, 0.4704, 0.9631], ["Ga", 0.1326, 0.6297, 0.7298]]}, "structure_after_r2scan": {"lattice_angstrom": [[9.567, 5.524, 0.0], [-9.567, 5.524, 0.0], [0.0, 0.0, 48.057]], "sites_fractional": [["Ga", 0.0017, 0.4983, 0.5838], ["Ga", 0.1672, 0.8343, 0.5832], ["Ga", 0.9986, 0.9977, 0.5831], ["Ga", 0.1649, 0.3307, 0.5831], ["Ga", 0.3323, 0.666, 0.5823], ["Ga", 0.3324, 0.168, 0.5825], ["Ga", 0.4976, 0.4988, 0.5838], ["Ga", 0.6644, 0.8337, 0.5842], ["Ga", 0.4972, 0.9989, 0.5832], ["Ga", 0.6666, 0.3252, 0.5836], ["Ga", 0.8231, 0.6521, 0.5876], ["Ga", 0.8326, 0.1625, 0.5835], ["N", 0.1653, 0.6662, 0.5703], ["N", 0.3329, 0.0021, 0.5694], ["N", 0.1662, 0.1667, 0.5691], ["N", 0.3317, 0.4982, 0.5702], ["N", 0.4985, 0.8327, 0.5699], ["N", 0.5034, 0.3345, 0.571], ["N", 0.6663, 0.6656, 0.5721], ["N", 0.8312, 0.9955, 0.57], ["N", 0.6663, 0.1611, 0.5698], ["N", 0.8323, 0.4952, 0.5712], ["N", 0.992, 0.8231, 0.5724], ["N", 0.9987, 0.3308, 0.5705], ["Ga", 0.1664, 0.6667, 0.5297], ["Ga", 0.3336, 0.0005, 0.5294], ["Ga", 0.1667, 0.1669, 0.5293], ["Ga", 0.3331, 0.4996, 0.5297], ["Ga", 0.5003, 0.8338, 0.5297], ["Ga", 0.5007, 0.3336, 0.53], ["Ga", 0.6676, 0.667, 0.5307], ["Ga", 0.8329, 0.9993, 0.5298], ["Ga", 0.6667, 0.1657, 0.5296], ["Ga", 0.8334, 0.5, 0.5304], ["Ga", 0.9981, 0.8311, 0.5308], ["Ga", 0.9998, 0.3329, 0.5299], ["N", 0.0, 0.5, 0.5165], ["N", 0.1667, 0.8333, 0.5165], ["N", 0.0, 0.0, 0.5165], ["N", 0.1667, 0.3333, 0.5165], ["N", 0.3333, 0.6667, 0.5165], ["N", 0.3333, 0.1667, 0.5165], ["N", 0.5, 0.5, 0.5165], ["N", 0.6667, 0.8333, 0.5165], ["N", 0.5, 0.0, 0.5165], ["N", 0.6667, 0.3333, 0.5165], ["N", 0.8333, 0.6667, 0.5165], ["N", 0.8333, 0.1667, 0.5165], ["Ga", 0.0, 0.5, 0.4757], ["Ga", 0.1667, 0.8333, 0.4757], ["Ga", 0.0, 0.0, 0.4757], ["Ga", 0.1667, 0.3333, 0.4757], ["Ga", 0.3333, 0.6667, 0.4757], ["Ga", 0.3333, 0.1667, 0.4757], ["Ga", 0.5, 0.5, 0.4757], ["Ga", 0.6667, 0.8333, 0.4757], ["Ga", 0.5, 0.0, 0.4757], ["Ga", 0.6667, 0.3333, 0.4757], ["Ga", 0.8333, 0.6667, 0.4757], ["Ga", 0.8333, 0.1667, 0.4757], ["N", 0.1667, 0.6667, 0.4624], ["N", 0.3333, 1.0, 0.4624], ["N", 0.1667, 0.1667, 0.4624], ["N", 0.3333, 0.5, 0.4624], ["N", 0.5, 0.8333, 0.4624], ["N", 0.5, 0.3333, 0.4624], ["N", 0.6667, 0.6667, 0.4624], ["N", 0.8333, 1.0, 0.4624], ["N", 0.6667, 0.1667, 0.4624], ["N", 0.8333, 0.5, 0.4624], ["N", 0.0, 0.8333, 0.4624], ["N", 1.0, 0.3333, 0.4624], ["Ga", 0.1667, 0.6667, 0.4217], ["Ga", 0.3333, 1.0, 0.4217], ["Ga", 0.1667, 0.1667, 0.4217], ["Ga", 0.3333, 0.5, 0.4217], ["Ga", 0.5, 0.8333, 0.4217], ["Ga", 0.5, 0.3333, 0.4217], ["Ga", 0.6667, 0.6667, 0.4217], ["Ga", 0.8333, 1.0, 0.4217], ["Ga", 0.6667, 0.1667, 0.4217], ["Ga", 0.8333, 0.5, 0.4217], ["Ga", 0.0, 0.8333, 0.4217], ["Ga", 1.0, 0.3333, 0.4217], ["N", 0.0, 0.5, 0.4084], ["N", 0.1667, 0.8333, 0.4084], ["N", 0.0, 0.0, 0.4084], ["N", 0.1667, 0.3333, 0.4084], ["N", 0.3333, 0.6667, 0.4084], ["N", 0.3333, 0.1667, 0.4084], ["N", 0.5, 0.5, 0.4084], ["N", 0.6667, 0.8333, 0.4084], ["N", 0.5, 0.0, 0.4084], ["N", 0.6667, 0.3333, 0.4084], ["N", 0.8333, 0.6667, 0.4084], ["N", 0.8333, 0.1667, 0.4084], ["Ga", 0.0, 0.5, 0.3677], ["Ga", 0.1667, 0.8333, 0.3677], ["Ga", 0.0, 0.0, 0.3677], ["Ga", 0.1667, 0.3333, 0.3677], ["Ga", 0.3333, 0.6667, 0.3677], ["Ga", 0.3333, 0.1667, 0.3677], ["Ga", 0.5, 0.5, 0.3677], ["Ga", 0.6667, 0.8333, 0.3677], ["Ga", 0.5, 0.0, 0.3677], ["Ga", 0.6667, 0.3333, 0.3677], ["Ga", 0.8333, 0.6667, 0.3677], ["Ga", 0.8333, 0.1667, 0.3677], ["N", 0.1667, 0.6667, 0.3543], ["N", 0.3333, 1.0, 0.3543], ["N", 0.1667, 0.1667, 0.3543], ["N", 0.3333, 0.5, 0.3543], ["N", 0.5, 0.8333, 0.3543], ["N", 0.5, 0.3333, 0.3543], ["N", 0.6667, 0.6667, 0.3543], ["N", 0.8333, 1.0, 0.3543], ["N", 0.6667, 0.1667, 0.3543], ["N", 0.8333, 0.5, 0.3543], ["N", 0.0, 0.8333, 0.3543], ["N", 1.0, 0.3333, 0.3543], ["H", 0.3333, 1.0, 0.3331], ["H", 0.1667, 0.1667, 0.3331], ["H", 0.3333, 0.5, 0.3331], ["H", 0.5, 0.8333, 0.3331], ["H", 0.6667, 0.6667, 0.3331], ["H", 0.6667, 0.1667, 0.3331], ["H", 0.8333, 0.5, 0.3331], ["H", 0.0, 0.8333, 0.3331], ["H", 1.0, 0.3333, 0.3331], ["Ga", 0.0009, 0.5014, 0.0012], ["Ga", 0.1676, 0.8388, 0.0017], ["Ga", 0.9959, 0.997, 0.0018], ["Ga", 0.1657, 0.3309, 0.9977], ["Ga", 0.3339, 0.6663, 0.9994], ["Ga", 0.3385, 0.1714, 0.0005], ["Ga", 0.505, 0.5081, 0.9997], ["Ga", 0.6648, 0.8389, 0.0], ["Ga", 0.4993, 0.0032, 1.0], ["Ga", 0.6678, 0.3395, 0.9983], ["Ga", 0.8377, 0.6663, 0.0006], ["Ga", 0.835, 0.1698, 0.0013], ["N", 0.1691, 0.67, 0.0127], ["N", 0.3356, 0.0051, 0.0143], ["N", 0.1668, 0.1673, 0.0121], ["N", 0.3316, 0.4977, 0.012], ["N", 0.4969, 0.8344, 0.0136], ["N", 0.5036, 0.3406, 0.0132], ["N", 0.672, 0.6741, 0.0128], ["N", 0.8318, 0.0025, 0.0145], ["N", 0.6673, 0.1714, 0.0122], ["N", 0.8339, 0.4988, 0.0142], ["N", 1.0, 0.8339, 0.015], ["N", 0.0051, 0.3351, 0.0135], ["Ga", 0.1674, 0.6673, 0.0537], ["Ga", 0.3339, 0.0009, 0.0543], ["Ga", 0.1669, 0.1673, 0.0535], ["Ga", 0.3327, 0.4992, 0.0533], ["Ga", 0.4995, 0.8336, 0.0539], ["Ga", 0.5012, 0.3347, 0.0537], ["Ga", 0.6679, 0.6681, 0.0536], ["Ga", 0.8327, 0.9999, 0.0544], ["Ga", 0.6665, 0.1678, 0.0534], ["Ga", 0.8329, 0.4994, 0.0542], ["Ga", 0.9996, 0.833, 0.0547], ["Ga", 0.0014, 0.3335, 0.054], ["N", 0.0, 0.5, 0.0674], ["N", 0.1667, 0.8333, 0.0674], ["N", 0.0, 0.0, 0.0674], ["N", 0.1667, 0.3333, 0.0674], ["N", 0.3333, 0.6667, 0.0674], ["N", 0.3333, 0.1667, 0.0674], ["N", 0.5, 0.5, 0.0674], ["N", 0.6667, 0.8333, 0.0674], ["N", 0.5, 0.0, 0.0674], ["N", 0.6667, 0.3333, 0.0674], ["N", 0.8333, 0.6667, 0.0674], ["N", 0.8333, 0.1667, 0.0674], ["Ga", 0.0, 0.5, 0.1081], ["Ga", 0.1667, 0.8333, 0.1081], ["Ga", 0.0, 0.0, 0.1081], ["Ga", 0.1667, 0.3333, 0.1081], ["Ga", 0.3333, 0.6667, 0.1081], ["Ga", 0.3333, 0.1667, 0.1081], ["Ga", 0.5, 0.5, 0.1081], ["Ga", 0.6667, 0.8333, 0.1081], ["Ga", 0.5, 0.0, 0.1081], ["Ga", 0.6667, 0.3333, 0.1081], ["Ga", 0.8333, 0.6667, 0.1081], ["Ga", 0.8333, 0.1667, 0.1081], ["N", 0.1667, 0.6667, 0.1214], ["N", 0.3333, 1.0, 0.1214], ["N", 0.1667, 0.1667, 0.1214], ["N", 0.3333, 0.5, 0.1214], ["N", 0.5, 0.8333, 0.1214], ["N", 0.5, 0.3333, 0.1214], ["N", 0.6667, 0.6667, 0.1214], ["N", 0.8333, 1.0, 0.1214], ["N", 0.6667, 0.1667, 0.1214], ["N", 0.8333, 0.5, 0.1214], ["N", 0.0, 0.8333, 0.1214], ["N", 1.0, 0.3333, 0.1214], ["Ga", 0.1667, 0.6667, 0.1621], ["Ga", 0.3333, 1.0, 0.1621], ["Ga", 0.1667, 0.1667, 0.1621], ["Ga", 0.3333, 0.5, 0.1621], ["Ga", 0.5, 0.8333, 0.1621], ["Ga", 0.5, 0.3333, 0.1621], ["Ga", 0.6667, 0.6667, 0.1621], ["Ga", 0.8333, 1.0, 0.1621], ["Ga", 0.6667, 0.1667, 0.1621], ["Ga", 0.8333, 0.5, 0.1621], ["Ga", 0.0, 0.8333, 0.1621], ["Ga", 1.0, 0.3333, 0.1621], ["N", 0.0, 0.5, 0.1754], ["N", 0.1667, 0.8333, 0.1754], ["N", 0.0, 0.0, 0.1754], ["N", 0.1667, 0.3333, 0.1754], ["N", 0.3333, 0.6667, 0.1754], ["N", 0.3333, 0.1667, 0.1754], ["N", 0.5, 0.5, 0.1754], ["N", 0.6667, 0.8333, 0.1754], ["N", 0.5, 0.0, 0.1754], ["N", 0.6667, 0.3333, 0.1754], ["N", 0.8333, 0.6667, 0.1754], ["N", 0.8333, 0.1667, 0.1754], ["Ga", 0.0, 0.5, 0.2162], ["Ga", 0.1667, 0.8333, 0.2162], ["Ga", 0.0, 0.0, 0.2162], ["Ga", 0.1667, 0.3333, 0.2162], ["Ga", 0.3333, 0.6667, 0.2162], ["Ga", 0.3333, 0.1667, 0.2162], ["Ga", 0.5, 0.5, 0.2162], ["Ga", 0.6667, 0.8333, 0.2162], ["Ga", 0.5, 0.0, 0.2162], ["Ga", 0.6667, 0.3333, 0.2162], ["Ga", 0.8333, 0.6667, 0.2162], ["Ga", 0.8333, 0.1667, 0.2162], ["N", 0.1667, 0.6667, 0.2295], ["N", 0.3333, 1.0, 0.2295], ["N", 0.1667, 0.1667, 0.2295], ["N", 0.3333, 0.5, 0.2295], ["N", 0.5, 0.8333, 0.2295], ["N", 0.5, 0.3333, 0.2295], ["N", 0.6667, 0.6667, 0.2295], ["N", 0.8333, 1.0, 0.2295], ["N", 0.6667, 0.1667, 0.2295], ["N", 0.8333, 0.5, 0.2295], ["N", 0.0, 0.8333, 0.2295], ["N", 1.0, 0.3333, 0.2295], ["H", 0.3333, 1.0, 0.2507], ["H", 0.1667, 0.1667, 0.2507], ["H", 0.3333, 0.5, 0.2507], ["H", 0.5, 0.8333, 0.2507], ["H", 0.6667, 0.6667, 0.2507], ["H", 0.6667, 0.1667, 0.2507], ["H", 0.8333, 0.5, 0.2507], ["H", 0.0, 0.8333, 0.2507], ["H", 1.0, 0.3333, 0.2507], ["Ga", 0.5799, 0.4413, 0.9389], ["O", 0.282, 0.5949, 0.903], ["O", 0.1562, 0.3163, 0.9556], ["O", 0.3308, 0.184, 0.621], ["Ga", 0.9317, 0.3451, 0.698], ["Ga", 0.3959, 0.9234, 0.7531], ["O", 0.2635, 0.7929, 0.8064], ["O", 0.0976, 0.4834, 0.716], ["Ga", 0.6854, 0.7415, 0.7001], ["O", 0.8821, 0.6598, 0.964], ["Ga", 0.1759, 0.6258, 0.7853], ["O", 0.9715, 0.1884, 0.811], ["Ga", 0.6475, 0.8578, 0.8322], ["O", 0.8368, 0.037, 0.7653], ["O", 0.151, 0.1553, 0.6629], ["O", 0.9636, 0.3213, 0.8578], ["O", 0.4781, 0.7089, 0.8466], ["O", 0.636, 0.8713, 0.7133], ["O", 0.4721, 0.822, 0.664], ["O", 0.9563, 0.9617, 0.9644], ["Ga", 0.5486, 0.1584, 0.6473], ["Ga", 0.8265, 0.9994, 0.9471], ["Ga", 0.5393, 0.9423, 0.6936], ["Ga", 0.6167, 0.0557, 0.8599], ["Ga", 0.1203, 0.3466, 0.7408], ["O", 0.9458, 0.2248, 0.7255], ["O", 0.7722, 0.5727, 0.626], ["O", 0.3292, 0.8579, 0.9222], ["O", 0.1969, 0.7244, 0.8626], ["O", 0.7479, 0.2611, 0.716], ["O", 0.5276, 0.5442, 0.9618], ["O", 0.6806, 0.3772, 0.9603], ["O", 0.5497, 0.5774, 0.7168], ["O", 0.0445, 0.8682, 0.6631], ["O", 0.9094, 0.5172, 0.6758], ["Ga", 0.984, 0.3516, 0.8], ["O", 0.4585, 0.9016, 0.8742], ["O", 0.8894, 0.5371, 0.8672], ["Ga", 0.1922, 0.7048, 0.9028], ["O", 0.8755, 0.0622, 0.9122], ["Ga", 0.6719, 0.8903, 0.752], ["O", 0.44, 0.2236, 0.7197], ["O", 0.842, 0.1429, 0.6214], ["O", 0.0212, 0.6734, 0.9162], ["O", 0.4022, 0.9516, 0.7139], ["O", 0.642, 0.3509, 0.6689], ["Ga", 0.8655, 0.6593, 0.8929], ["O", 0.0812, 0.752, 0.7126], ["O", 0.7201, 0.4785, 0.734], ["O", 0.8734, 0.8389, 0.7088], ["O", 0.2657, 0.9695, 0.764], ["Ga", 0.8474, 0.3547, 0.8793], ["O", 0.6675, 0.2238, 0.8721], ["O", 0.3198, 0.5311, 0.6649], ["O", 0.8609, 0.1695, 0.9632], ["O", 0.9024, 0.375, 0.9167], ["O", 0.2982, 0.7251, 0.7531], ["Ga", 0.4015, 0.5665, 0.9343], ["O", 0.5914, 0.0044, 0.7565], ["O", 0.002, 0.4955, 0.6224], ["Ga", 0.5969, 0.5316, 0.7532], ["O", 0.1441, 0.197, 0.7595], ["Ga", 0.4745, 0.8448, 0.9437], ["O", 0.492, 0.0003, 0.6217], ["O", 0.5379, 0.747, 0.9174], ["O", 0.0125, 0.3349, 0.6649], ["Ga", 0.4806, 0.6764, 0.6434], ["O", 0.3609, 0.0465, 0.6635], ["Ga", 0.989, 0.3256, 0.9438], ["Ga", 0.3153, 0.0009, 0.9423], ["Ga", 0.607, 0.4979, 0.6503], ["O", 0.4331, 0.375, 0.6699], ["Ga", 0.3889, 0.4757, 0.6947], ["O", 0.3565, 0.6677, 0.961], ["O", 0.0476, 0.5242, 0.8151], ["O", 0.6394, 0.8328, 0.6226], ["Ga", 0.0318, 0.6316, 0.8422], ["Ga", 0.6321, 0.3336, 0.7083], ["O", 0.165, 0.3373, 0.6224], ["Ga", 0.834, 0.4851, 0.7645], ["Ga", 0.0396, 0.7073, 0.6747], ["O", 0.4717, 0.9958, 0.9619], ["O", 0.2015, 0.8697, 0.6206], ["O", 0.8327, 0.3193, 0.7752], ["O", 0.4516, 0.3854, 0.7686], ["Ga", 0.0003, 0.9881, 0.6832], ["O", 0.1366, 0.441, 0.7747], ["O", 0.1471, 0.0265, 0.712], ["Ga", 0.2566, 0.2284, 0.9369], ["Ga", 0.9651, 0.8952, 0.837], ["Ga", 0.8072, 0.7443, 0.7864], ["O", 0.1879, 0.6923, 0.6625], ["O", 0.6539, 0.8858, 0.963], ["Ga", 0.1421, 0.8885, 0.7931], ["Ga", 0.9993, 0.8313, 0.9463], ["Ga", 0.3234, 0.0592, 0.7005], ["O", 0.8689, 0.0249, 0.6668], ["O", 0.028, 0.0265, 0.6199], ["Ga", 0.7137, 0.9961, 0.6442], ["O", 0.02, 0.0515, 0.8616], ["Ga", 0.3345, 0.8368, 0.6405], ["Ga", 0.8682, 0.5057, 0.9407], ["O", 0.3636, 0.1881, 0.9623], ["O", 0.8881, 0.8133, 0.9171], ["Ga", 0.7871, 0.1753, 0.7484], ["O", 0.3296, 0.6734, 0.6208], ["O", 0.7316, 0.5125, 0.9148], ["O", 0.6268, 0.666, 0.6652], ["O", 0.2026, 0.0571, 0.9214], ["Ga", 0.8314, 0.4478, 0.6408], ["O", 0.6598, 0.7272, 0.7638], ["O", 0.4781, 0.5007, 0.6225], ["O", 0.9765, 0.8519, 0.7674], ["O", 0.0917, 0.0164, 0.8086], ["O", 0.6491, 0.089, 0.6686], ["Ga", 0.4476, 0.7289, 0.8844], ["Ga", 0.1764, 0.0123, 0.6382], ["O", 0.0116, 0.765, 0.8211], ["Ga", 0.369, 0.8179, 0.8388], ["O", 0.0239, 0.6175, 0.7628], ["Ga", 0.0255, 0.8627, 0.7311], ["Ga", 0.0092, 0.0851, 0.784], ["O", 0.7939, 0.847, 0.8153], ["Ga", 0.941, 0.1553, 0.8498], ["O", 0.1641, 0.8763, 0.9645], ["O", 0.7567, 0.0019, 0.8577], ["O", 0.7431, 0.5592, 0.7843], ["Ga", 0.3049, 0.3173, 0.6416], ["Ga", 0.9049, 0.9433, 0.8913], ["Ga", 0.3243, 0.2623, 0.7454], ["Ga", 0.0047, 0.1765, 0.6429], ["O", 0.6808, 0.294, 0.6215], ["O", 0.4001, 0.3971, 0.9212], ["O", 0.8565, 0.7833, 0.8669], ["O", 0.5521, 0.9571, 0.8236], ["O", 0.2709, 0.3632, 0.7209], ["Ga", 0.1489, 0.512, 0.6492], ["O", 0.9952, 0.4757, 0.9634], ["Ga", 0.1374, 0.6463, 0.7311]]}, "definitions": "The barrier for holes is the channel's valence edge less the insulator's, and that for electrons is the insulator's conduction edge less the channel's. By our own rule, the glass's valence edge passes over one filled level for every 20 anions, which in oxides usually puts it 0.2 to 0.7 eV under the highest, and with nitrogen can put it further. Its conduction edge passes over up to as many empty levels that are spread over fewer than ten atoms.", "notes_on_the_results": {"known_limit": "Against 12 measured cases on GaN and SiC, ten of this method's conduction edges were within about 0.8 eV, as often high as low. MgO's was about 3 eV too low, and that of an oxide of Al and Ti 1.5 eV too high. So a change in the barrier for electrons between insulators was no better than predicting none. "}, "run_times": ["r²SCAN and HSE06 on the channel's crystal (4 atoms): 11 s on 16 vCPUs (Intel Xeon).", "melt, quench and vibrations of the glass with PET-MAD, 6 runs (125 atoms): 2,142 to 2,286 s each on 4 vCPUs (AMD EPYC).", "r²SCAN relaxation of the glass in the DFT code, 6 runs (125 atoms): 135 to 645 s each on 16 vCPUs (AMD EPYC, Intel Xeon).", "levels of the glass in the DFT code, once with HSE06 and twice with dielectric-dependent PBE0, 6 runs (125 atoms): 434 to 827 s each on 16 vCPUs (AMD EPYC).", "melt and quench of the insulator on the channel with PET-MAD, 10 runs (307 atoms): 1,399 to 2,267 s each on 16 vCPUs (AMD EPYC).", "r²SCAN relaxation of the stack in the DFT code, 10 runs (397 atoms): 241 to 685 s each on 16 vCPUs (AMD EPYC, Intel Xeon)."]}